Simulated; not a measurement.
{"formula": "CaRhAl4", "space_group": "Pmma", "property": "optical response and colour of a metal", "method": {"name": "r²SCAN", "program": "dft", "known_error": "In our tests on 21 metals, its reflectance near 633 nm missed the measured one by 4 percentage points in the median, but by 19 to 28 in copper, TiN and AuAl₂, and in an earlier test by 38 in VN."}, "notes": ["The spectrum is that of independent particles, without local fields or spin–orbit coupling. The free electrons' damping isn't calculated, but taken as 0.1 eV. The transitions between bands are smeared by 0.1 eV, and their lifetimes, which would smooth peaks and dips, are left out.", "A reflectance is a flat surface's at normal incidence, and the colour is that of its mirror reflection in daylight. They and ε are means over polarisations. The film is free-standing and has that mean ε, and the sunlight is AM1.5G. The sphere is far smaller than the wavelength, and a value for a range is a mean over photon energy.", "The lowest plasmon is taken as the first energy at which ε₁ rises through zero with an ε₂ under 2, or under 5 if that zero is sharp. The strongest peak of energy loss can lie far higher. Over 8 eV ε₁ often grazes zero, so the plasmon can be many eV wide, and another zero could have counted. Its energy hasn't been tested against measurement."], "values": {"unscreened_plasma_energy_of_free_electrons_eV": 4.05, "least_unscreened_plasma_energy_over_polarisations_eV": 3.39, "polarisation_of_plasmon_and_onset": "along b", "lowest_plasmon_eV": 14.91, "interband_onset_eV": null, "reflectance_percent": {"450 nm": 57, "550 nm": 57, "633 nm": 58, "650 nm": 57}, "permittivity_at_633_nm": {"ε1": 8.8, "ε2": 33}, "interband_ε2": {"0.5 eV": 27, "0.75 eV": 14, "1 eV": 9.4, "1.25 eV": 8.5, "1.5 eV": 15, "2 eV": 33, "3 eV": 19, "5 eV": 7.2}, "colour_CIELAB": {"L*": 80, "a*": 1, "b*": 0, "C*": 1}, "sunlight_absorbed_by_an_opaque_piece_percent": 45, "daylight_through_a_10_nm_film_percent": 16, "width_of_hyperbolic_range_eV": 0.0, "absorption_of_a_small_sphere_in_water_um2_per_um3": {"400 to 700 nm": 11, "700 to 1350 nm": 5.2}, "mean_interband_ε2_from_800_to_2500_nm": 13}, "structure": {"cell": {"a": 7.893, "b": 4.044, "c": 6.925}, "sites": [["Ca", "2e", 0.25, 0, 0.3877], ["Rh", "2e", 0.25, 0, 0.8122], ["Al", "2a", 0, 0, 0], ["Al", "2f", 0.25, 0.5, 0.0493], ["Al", "4j", 0.0638, 0.5, 0.7015]], "relaxed_in": "r²SCAN", "starting_structure": "a calculated one from the Open Quantum Materials Database"}, "ground_state": {"method": "r²SCAN", "program": "dft", "energy_above_hull_meV_per_atom": 26, "magnetic_order": "none"}, "notes_on_the_results": {"notes": ["The free electrons' plasma energy is 4.05 eV (3.8 along a, 4.8 along b and 3.4 along c). The plasmon is given for light polarised along b, where the crystal conducts best. That polarisation's ε₁ first rises through zero at 1.16 eV, but with an ε₂ of 6.3 that is too damped to count as a plasmon. The lowest zero that is sharp, or has little loss, is the plasmon at 14.91 eV.", "Up to 8 eV, the mean ε₂ of the transitions between bands has a local peak of 33 at 2.0 eV. For light polarised along b, the ε₂ of the transitions between bands is already over 1 at 0.3 eV, the lowest energy that is looked at, so no onset is given. A clear window, in which it stays under 1 just above the plasmon, is looked for only where the plasmon lies under 5 eV.", "At 633 nm, depending on the polarisation, it reflects 61% along a, 54% along b and 61% along c, a contrast of 6 points by the unrounded values.", "Between 0.5 and 5 eV, a small sphere of it in water absorbs with its most prominent peak at 1.09 eV, where its cross-section for each volume is 10 μm² per μm³ and ε is −3.7 + 6.6i for the polarisation that absorbs most. By 5 eV that cross-section has risen further, to 72. The sphere's plasmon needs ε₁ near −3.5 and a small ε₂.", "From 2.11 eV to 2.51 eV, ε₁ is negative for one polarisation and positive for another, and that is the widest of several such stretches. But to count as hyperbolic it has to be larger in size than ε₂ in both, and no such range is 0.05 eV wide. Within that stretch it comes nearest at 2.42 eV, where ε is −2.6 + 25i along a, 2.6 + 25i along b and −0.48 + 25i along c."]}, "run_times": {"this_property": ["r²SCAN single point with independent-particle optics (12 atoms, 280 k-points, 140-point k-mesh for the optics, 125 bands, k·p interpolation between the k-points): 89 s on 4 vCPUs (AMD EPYC)."]}}